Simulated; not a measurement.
{"formula": "YZnF5", "space_group": "C2/c", "property": "quasiparticle band gap", "method": {"name": "G₀W₀ from r²SCAN, without phonons or spin–orbit coupling, but for the values that name the coupling", "program": "dft", "known_error": "In our tests on 11 crystals to which it gave over 7 eV, G₀W₀ from r²SCAN missed the measured band gap by 0.45 eV on average and by up to 0.9, and was too wide in all five oxides and too narrow in three of four fluorides."}, "notes": ["For the gap with spin–orbit coupling, each band edge is moved as the coupling moves it in r²SCAN.", "Excitons absorb light below this gap: in our calculations on halides by 0.1 eV in a network with a narrow gap, as in PbI₂, and by 0.5 to 2.3 eV where the gap is wide or the complexes are separate, as in NaCl, LiF and Cs₂TiBr₆.", "The DFT code gives the quasiparticle levels, and our own scripts extrapolate them in plane waves and k-points and interpolate them onto a denser mesh of k-points.", "Coordinates of k are in the reciprocal axes of the conventional cell."], "caution": "Some of these results are doubtful; see the notes after them.", "values": {"band_gap_eV": 9.77, "gap_type": "direct, or nearly so", "valence_top_at": "Γ", "conduction_bottom_at": "Γ", "least_direct_gap_eV": 9.77, "numerical_error_eV": 0.14, "quasiparticle_weight_at_valence_top": 0.81, "quasiparticle_weight_at_conduction_bottom": 0.88, "gap_between_the_same_states_in_r²SCAN_eV": 5.92, "gap_between_the_same_states_with_bare_exchange_eV": 18.8, "band_gap_with_spin_orbit_eV": 9.76, "least_direct_gap_with_spin_orbit_eV": 9.76}, "structure": {"cell": {"a": 8.953, "b": 6.641, "c": 7.505, "beta": 114.47}, "sites": [["Y", "4e", 0, 0.4451, 0.25], ["Zn", "4a", 0, 0, 0], ["F", "4e", 0, 0.1073, 0.25], ["F", "8f", 0.0108, 0.3134, 0.9648], ["F", "8f", 0.2391, 0.0275, 0.6247]], "relaxed_in": "r²SCAN", "starting_structure": "a calculated one from the Alexandria database"}, "ground_state": {"method": "r²SCAN", "program": "dft", "energy_above_hull_meV_per_atom": 65, "band_gap_eV": 5.92, "magnetic_order": "none"}, "notes_on_the_results": {"notes": ["Those differ slightly, which adds to the error of any difference between the runs, and can by itself fail a check.", "Other k-points, in another valley or along a flat band, lie so near an edge in energy that whether the gap is direct is too close to tell. Taken at face value, the valence band is about as high at the zone-boundary point k = (1, 0, 0) as at Γ.", "On 32 k-points, with the screening and the empty bands cut off at 100 eV, G₀W₀'s gap is an unconverged 9.51 eV. Extrapolating the mesh, from 15 and 32 points, changes that by −0.01 eV. Extrapolating the basis, by runs with harder PAW files and cutoffs of up to 260 eV on a coarser mesh, and by a remainder that is fitted to higher cutoffs in small cells, changes it by +0.27 eV. The numerical error is about ±0.14 eV, mostly from the basis.", "Leaving out phonons usually makes so wide a gap wider than the real one, but G₀W₀ itself can fall short here, and the two errors then partly cancel: against measured gaps with the phonons' narrowing removed, G₀W₀ from r²SCAN was 0.3 eV too narrow in MgO and 0.9 in LiF.", "Spin–orbit coupling changes r²SCAN's gap by under 0.02 eV."]}, "run_times": {"this_property": ["G₀W₀@r²SCAN quasiparticle energies with their ground state, 2 runs (14 atoms, 519 bands, 100 eV screening cutoff): 7 s (4 k-points) and 17 s (15 k-points) on 4 vCPUs (Intel Xeon).", "G₀W₀@r²SCAN quasiparticle energies with their ground state (14 atoms, 32 k-points, 519 bands, 100 eV screening cutoff): 21 s on 16 vCPUs (Intel Xeon).", "G₀W₀@r²SCAN quasiparticle energies with their ground state, 2 runs (14 atoms, 4 k-points): 88 s (562 bands, 105 eV screening cutoff) and 9.8 min (1,043 bands, 165 eV screening cutoff) on 4 vCPUs (Intel Xeon).", "G₀W₀@r²SCAN quasiparticle energies with their ground state (14 atoms, 4 k-points, 1,999 bands, 260 eV screening cutoff): 5.4 min on 16 vCPUs (Intel Xeon).", "r²SCAN single point with band energies (14 atoms, 48 k-points, bands at 11 k-points): 29 s on 4 vCPUs (Intel Xeon).", "r²SCAN+SOC single point with band energies (14 atoms, 48 k-points, with a search for the band edges over many further k-points): 12 s on 16 vCPUs (Intel Xeon).", "Together these used 2.4 vCPU-hours."]}}